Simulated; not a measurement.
{"formula": "V5Ge3", "space_group": "I4/mcm", "property": "relaxed structure and ground state", "method": {"name": "LAK", "program": "VASP 6.6.1", "in_general": "The crystal is relaxed with density functional theory in VASP, a plane-wave PAW code, using LAK, a meta-GGA functional, with spin. DFT starts from a learned potential's guess (PET-MAD or PET-OMat) where that lies near the starting structure, and from the starting structure too where the guess goes far. A few collinear magnetic orders are tried wherever a moment survives, and the relaxation keeps the starting symmetry unless such an order lowers it. All this is at 0 K, for perfectly ordered crystals, without zero-point energy, spin–orbit coupling, a Hubbard U or long-range dispersion forces. VASP gives the energies, forces and stresses, and our own optimiser moves the atoms and the cell, with the stress corrected for the finite cutoff."}, "caution": "Some of these results are doubtful; see the notes after them.", "values": {"volume_Å3_per_atom": 14.67, "density_g_per_cm3": 6.69, "formation_energy_eV_per_atom": -0.37, "band_gap_eV": 0.0, "magnetic_order": "antiferromagnetic", "net_spin_moment_μB_per_formula_unit": 0.0, "largest_atomic_spin_moment_μB": 1.53}, "structure": {"cell": {"a": 9.779, "c": 4.908}, "sites": [["V", "4b", 0, 0.5, 0.25], ["V", "16k", 0.078, 0.2258, 0], ["Ge", "4a", 0, 0, 0.25], ["Ge", "8h", 0.1642, 0.6642, 0]], "relaxed_in": "LAK", "starting_structure": "a calculated one from the Materials Project", "before_relaxation": {"space_group": "I4/mcm", "cell": {"a": 9.576, "c": 4.853}, "sites": [["V", "4b", 0, 0.5, 0.25], ["V", "16k", 0.0749, 0.2286, 0], ["Ge", "4a", 0, 0, 0.25], ["Ge", "8h", 0.1664, 0.6664, 0]]}}, "notes_on_the_results": {"notes": ["Relaxed V₅Ge₃: space group I4/mcm, 16 atoms in the primitive cell, 14.67 Å³ per atom, 6.69 g/cm³", "Neighbours: V1 has 10 V (2 at 2.45 and 8 at 3.05 Å) and 4 Ge at 2.58 Å. V2 has 6 Ge at 2.59 to 2.81 Å and 9 V at 2.71 to 3.30 Å. Ge1 has 2 Ge at 2.45 Å and 8 V at 2.64 Å. Ge2 has 10 V at 2.58 to 2.81 Å.", "Formation energy: −0.370 eV per atom, from bcc V (space group Im-3m, antiferromagnetic in LAK, unlike the real metal) and Ge (space group Fd-3m).", "Magnetism: antiferromagnetic, with no net moment. Spins are opposed in all of the V1–V1 pairs at 2.45 Å and in all of the V2–V2 pairs at 2.71 Å. The moments within atomic spheres, whose radii are about 0.4 of each atom's shortest bond and so grow with it, are V1 ±1.28, V2 ±1.53 μB.", "This is the lowest state found from 80 collinear starts (two more did not converge). On one structure close to the final one, rougher runs with fewer k-points give the states these energies in meV per V, by the share of pairs that are opposed: this order (all of V1–V1 at 2.45 Å, all of V2–V2 at 2.71 Å and all at 2.89 Å), −89; all of V2–V2 at 2.71 Å and all at 2.89 Å (1.4 μB on only 4/5 of the V), −72; all of V1–V1 at 2.45 Å, none of V2–V2 at 2.71 Å and all at 2.89 Å (0.9 μB on V), −15.3; no moments, 0. With each relaxed and with the full k-points, this state lies 65 meV per V below the state without moments. The list leaves out further states, from −6.8 up.", "This order shifts atoms by up to 0.03 Å, which is averaged out in the structure above.", "Band gap (LAK): none, or under 0.05 eV, as the valence and conduction bands touch or nearly do. The density of states at the Fermi level, averaged over about 0.1 eV, is 0.57 per eV per atom."]}, "run_times": {"this_calculation": ["VASP, LAK single point, 9 runs (16 atoms, light settings): from 9.6 min (24 k-points, spin-polarised) to 48 min (160 k-points, spin-polarised) on 4 vCPUs, summing to 3.6 h.", "VASP, LAK single point, 75 runs: from 7.1 min to 5.8 h (both of those: 16 atoms, 160 k-points, spin-polarised, light settings) on 16 vCPUs, summing to 109 h.", "The learned potential PET-OMat, finite-difference Hessian to precondition DFT's relaxation, 4 runs (16 atoms): 9 to 12 s each on 4 vCPUs (Intel Xeon), summing to 42 s.", "VASP, LAK relaxation, 4 runs (16 atoms): from 15 min (96 k-points, 4 steps) to 1.9 h (81 k-points, spin-polarised, 5 steps) on 16 vCPUs (AMD EPYC), summing to 3.3 h.", "VASP, LAK single point, unfinished, 2 runs (16 atoms, 160 k-points, spin-polarised, light settings): 6.0 h each on 16 vCPUs (AMD EPYC).", "VASP, LAK single point with band energies (16 atoms, 192 k-points, bands at 103 k-points, spin-polarised): 52 min on 16 vCPUs (AMD EPYC).", "Together these used 2020 vCPU-hours."]}}